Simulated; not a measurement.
{"formula": "BeGaAlSe4", "space_group": "I-4", "property": "effective masses", "method": {"name": "r²SCAN without spin–orbit coupling or phonons, as the bare bands' conductivity masses, averaged over each edge's carriers at 300 K", "program": "The DFT code and BoltzTraP2 26.3.1", "known_error": "In our tests against HSE06 with spin–orbit coupling, r²SCAN's mean masses were 8% off for the electrons of 12 semiconductors and 13% off for the holes of nine, which were mostly too light."}, "notes": ["A carrier's mass is the harmonic mean over directions.", "The distance to the next band is the least at one k-point, among the states within 0.1 eV of the edge.", "Spin–orbit coupling splits a degenerate valence top, and can make the holes' density-of-states mass lighter.", "Coordinates of k are in the reciprocal axes of the conventional cell.", "The remaining notes are on the crystal's structure and ground state.", "The gap in r²SCAN is typically 20 to 30% too narrow, by our tests."], "values": {"electron_mass_mₑ": 0.48, "electron_masses_by_direction_mₑ": {"in the ab plane": 0.47, "along c": 0.52}, "electron_density_of_states_mass_mₑ": 0.45, "effective_density_of_conduction_states_at_300_K_per_cm3": 7.7e+18, "conduction_bottom_at": "zone-boundary point k = (0, 0, 1)", "distance_to_the_next_conduction_band_eV": 0.31, "hole_mass_mₑ": 0.74, "hole_masses_by_direction_mₑ": {"in the ab plane": 0.67, "along c": 0.94}, "hole_density_of_states_mass_mₑ": 2.5, "effective_density_of_valence_states_at_300_K_per_cm3": 1e+20, "valence_top_at": "Γ", "distance_to_the_next_valence_band_eV": 0.0}, "structure": {"cell": {"a": 5.38, "c": 10.846}, "sites": [["Be", "2a", 0, 0, 0], ["Ga", "2c", 0, 0.5, 0.25], ["Al", "2b", 0, 0, 0.5], ["Se", "8g", 0.2264, 0.2507, 0.8753]], "relaxed_in": "r²SCAN", "starting_structure": "a calculated one, made by putting other elements into a structure from the Materials Project or the Crystallography Open Database and relaxing it with the learned potential PET-OMat"}, "ground_state": {"method": "r²SCAN", "program": "dft", "energy_above_hull_meV_per_atom": 3, "magnetic_order": "none"}, "notes_on_the_results": {"notes": ["Two bands meet at the valence top, to within 5 meV."]}, "run_times": {"this_property": ["r²SCAN single point with band energies, 2 runs (7 atoms, 75 k-points): 13 s (bands at 67 k-points) and 15 s (bands at 106 k-points) on 4 vCPUs (Intel Xeon).", "r²SCAN single point with band energies, 4 runs (7 atoms, 75 k-points): from 13 s (bands at 320 k-points) to 17 s (bands at 292 k-points) on 16 vCPUs (Intel Xeon), summing to 60 s.", "BoltzTraP2, band interpolation and Boltzmann transport (7 atoms, 6 bands, 690 irreducible k-points): 47 s on 4 vCPUs (AMD EPYC).", "Together these used 21 vCPU-minutes."]}}